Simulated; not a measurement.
{"formula": "Ti3Zn5", "space_group": "Cmmm", "property": "orbital make-up of the electronic states", "method": {"name": "r²SCAN, with Löwdin's projections of the states", "program": "our DFT code", "known_error": "In our tests on 61 crystals, our DFT code and VASP agreed within 0.05 eV on a centre and 1 point on a share nine times in ten, but another choice of orbitals often changes a share by 10 to 60% of itself, and typically moves a centre by 0.1 eV, or by 0.3 for an early metal's d and 0.7 for a metal's p."}, "notes": ["Our DFT code projects the states on free atoms' orbitals, made orthogonal by Löwdin's method, and our own script averages over energy, so counts and shares are approximate.", "A shell's centre is the mean energy of the middle 80% of its filled states, over all its element's atoms, and its marks are the means around their 10% and 90% points. Its count includes its share of the bonds, so a formally empty shell has one too.", "In our tests against measurement (in arXiv:1505.05245 and arXiv:2007.11150), r²SCAN put the d states of Zn and Cd 1.6 to 3.2 eV too high.", "Energies are from the Fermi level, and states are counted down to −17 eV. A shell may have gaps between its marks, so its centre is a mean and needn't be a level. Weight in a distant band can pull a mark far out, and the centre too.", "Densities of states are of both spins, and are converged to about 5%, except beside narrow peaks and in dips. Those at the Fermi level are averaged over about 0.1 eV, so beside a steep edge they take in its tail.", "The rest of the states lies in shells that aren't named, such as most elements' outer s, or in no orbital, as between the atoms. Most metals' empty p shells aren't projected on, so their neighbours' counts and shares take in part of that weight.", "The remaining notes are on the crystal's structure and ground state.", "r²SCAN can give a metal moments that are too large, or that the real one lacks, and can choose the wrong order."], "structure": {"cell": {"a": 7.886, "b": 7.815, "c": 3.917}, "sites": [["Ti", "2a", 0, 0, 0], ["Ti", "4j", 0, 0.2503, 0.5], ["Zn", "2b", 0.5, 0, 0], ["Zn", "4e", 0.25, 0.25, 0], ["Zn", "4h", 0.2486, 0, 0.5]], "relaxed_in": "r²SCAN", "starting_structure": "a calculated one from the Alexandria database"}, "values": {"filled_shells": {"Ti 3d": {"electrons_per_atom": 3.3, "centre_eV": -1.41, "lower_mark_eV": -4.4, "upper_mark_eV": -0.3}, "Zn 3d": {"electrons_per_atom": 9.9, "centre_eV": -7.32, "lower_mark_eV": -7.8, "upper_mark_eV": -6.9}}, "states_at_the_fermi_level_per_eV_per_atom": 0.55, "mean_states_per_eV_per_atom_in_ranges_from_the_fermi_level": {"−1.5 to 0 eV": 0.7, "−0.3 to 0 eV": 0.59, "0 to 0.3 eV": 0.53, "0 to 1.5 eV": 0.57}, "shares_at_the_fermi_level_percent": {"Ti 3d": 76, "Zn 3d": 2, "the rest": 23}, "states_at_the_fermi_level_per_eV_per_atom_of_its_element": {"Ti 3d": 1.1, "Zn 3d": 0.015}}, "ground_state": {"method": "r²SCAN", "program": "our DFT code", "energy_above_hull_meV_per_atom": 83, "magnetic_order": "antiferromagnetic"}, "notes_on_the_results": {"notes": ["Within 1.5 eV of the Fermi level the density of states, per eV and atom and averaged over about 0.1 eV, is highest (0.92) at the lower end of that range. Within 1.5 eV of the Fermi level it is lowest (0.48) at +1.20 eV."]}, "run_times": {"this_property": ["Our DFT code, r²SCAN single point with density of states, 2 runs (16 atoms, 252 k-points, 1,224-point k-mesh for the density of states, spin-polarised): 4.9 to 6.0 min each on 16 vCPUs (Intel Xeon)."]}}